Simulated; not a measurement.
{"formula": "SrMgCo2F8", "space_group": "P2/m", "property": "band gap", "method": {"name": "HSE06, without phonons or spin–orbit coupling", "program": "dft", "known_error": "In our tests on 44 magnetic insulators of 3d metals, HSE06 missed the measured gap, mostly an edge of absorption, by 0.7 eV on average, and was usually too wide."}, "notes": ["Whether the gap is direct is judged in the zone of the magnetic cell, which is twice as large as the crystal's primitive cell and folds its bands.", "Excitations within a partly filled d shell can absorb light far below this gap.", "The remaining notes are on the crystal's structure and ground state.", "r²SCAN+U can choose the wrong magnetic order, or give one to a crystal that really has none."], "values": {"band_gap_eV": 5.19, "gap_type": "direct", "least_direct_gap_eV": 5.19, "sizes_of_the_largest_moments_within_atomic_spheres_μB": {"Co": 2.65}}, "structure": {"cell": {"a": 4.799, "b": 6.686, "c": 4.887, "beta": 92.13}, "sites": [["Sr", "1a", 0, 0, 0], ["Mg", "1b", 0, 0.5, 0], ["Co", "2l", 0.5, 0.2657, 0.5], ["F", "2m", 0.3681, 0, 0.7], ["F", "2n", 0.3136, 0.5, 0.714], ["F", "4o", 0.1864, 0.2878, 0.2207]], "relaxed_in": "r²SCAN+U (U = 2.3 eV on Co)", "starting_structure": "a calculated one from the Alexandria database"}, "ground_state": {"method": "r²SCAN+U", "program": "dft", "energy_above_hull_meV_per_atom": 79, "band_gap_eV": 4.03, "magnetic_order": "antiferromagnetic"}, "run_times": {"this_property": ["HSE06 single point (24 atoms, 16 k-points, spin-polarised): 37 s on 16 vCPUs (AMD EPYC)."]}}